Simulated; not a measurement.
{"formula": "Sr2LaInN", "space_group": "P4/mmm", "property": "magnetic ground state among collinear orders", "method": {"name": "r²SCAN+rVV10", "program": "dft", "known_error": "On metals with no moment on V to Ni or in an f shell in our tests, it told rightly whether a magnet has a net moment or is an antiferromagnet in 4 of 7, gave moments to 7 of 18 that have no magnetic order, and made weak magnets' moments several times too large. Its competing phases and elements may have used any of our builds. Put on one zero, their energies agreed within 0.13 meV per atom in nine of ten, but about one magnetic run in fifty ended in another state."}, "notes": ["The moments are spins alone, and a site's is that within a sphere whose radius is about 0.4 of its atom's shortest bond."], "caution": "Some of these results are doubtful; see the notes after them.", "values": {"magnetic_order": "antiferromagnetic", "kind_of_order_is_decided_in_this_method": true, "net_moment_μB_per_formula_unit": 0.0, "site_moments_μB": {"In": [0.2, -0.2]}, "list_of_orders": [{"order": "the ground state's order (spins opposed in all of the In–In pairs at 4.93 Å and none at 5.35 Å)", "energy_meV_per_magnetic_atom": -10.8}, {"order": "spins opposed in all of the In–In pairs at 4.93 Å and half at 5.35 Å", "energy_meV_per_magnetic_atom": -4.4}, {"order": "no moments", "energy_meV_per_magnetic_atom": 0}]}, "structure": {"cell": {"a": 5.362, "c": 4.918}, "sites": [["Sr", "2e", 0, 0.5, 0.5], ["La", "1a", 0, 0, 0], ["In", "1c", 0.5, 0.5, 0], ["N", "1b", 0, 0, 0.5]], "relaxed_in": "r²SCAN+rVV10", "starting_structure": "a calculated one from the Alexandria database"}, "ground_state": {"method": "r²SCAN+rVV10", "program": "dft", "energy_above_hull_meV_per_atom": 59}, "notes_on_the_results": {"notes": ["By their coarse meshes of k-points, the list's energies can be several meV off.", "Spins are opposed in all of the In–In pairs at 4.92 Å and in none at 5.36 Å. The spins form alternating (001) layers, 4.9 Å apart. Only some starts reach its moments, and DFT often gives such a metal moments that the real one lacks, so this one's may not be real.", "This is the lowest state found from seven collinear starts. The list's distances and energies, per In, are from rougher runs with fewer k-points, on the structure relaxed from parallel spins. With the two compared states relaxed and with the full k-points, this state lies 18.6 meV per In below the state without moments."]}}